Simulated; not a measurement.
{"formula": "Li2ZrGeS4", "space_group": "P2/m", "property": "orbital make-up of the electronic states", "method": {"name": "r²SCAN, with Löwdin's projections of the states", "program": "our DFT code", "known_error": "In our tests on 61 crystals, our DFT code and VASP agreed within 0.05 eV on a centre and 1 point on a share nine times in ten, but another choice of orbitals often changes a share by 10 to 60% of itself, and typically moves a centre by 0.1 eV, or by 0.3 for an early metal's d and 0.7 for a metal's p."}, "notes": ["Our DFT code projects the states on free atoms' orbitals, made orthogonal by Löwdin's method, and our own script averages over energy, so counts and shares are approximate.", "A shell's centre is the mean energy of the middle 80% of its filled states, over all its element's atoms, and its marks are the means around their 10% and 90% points. Its count includes its share of the bonds, so a formally empty shell has one too.", "Energies are from the valence-band top, and states are counted down to −17 eV. A shell may have gaps between its marks, so its centre is a mean and needn't be a level. Weight in a distant band can pull a mark far out, and the centre too.", "The shares of the highest filled and the lowest empty state are means over any states that are degenerate with them. Those within 0.3 eV can differ, since a flatter band nearby can outweigh that state.", "The rest of the states lies in shells that aren't named, such as most elements' outer s, or in no orbital, as between the atoms. Most metals' empty p shells aren't projected on, so their neighbours' counts and shares take in part of that weight."], "caution": "The crystal's structure or ground state is in some doubt; see the notes after the results.", "values": {"filled_shells": {"Zr 4d": {"electrons_per_atom": 2.6, "centre_eV": null, "lower_mark_eV": null, "upper_mark_eV": -1.4}, "Ge 4s": {"electrons_per_atom": 1.9, "centre_eV": -6.5, "lower_mark_eV": -11.6, "upper_mark_eV": -0.7}, "Ge 4p": {"electrons_per_atom": 1.8, "centre_eV": null, "lower_mark_eV": null, "upper_mark_eV": -2.8}, "S 3p": {"electrons_per_atom": 4.8, "centre_eV": -3.49, "lower_mark_eV": -5.5, "upper_mark_eV": -1.8}}, "shares_within_0.3_eV_of_the_valence_band_top_percent": {"S 3p": 57, "Ge 4s": 28, "Zr 4d": 9, "Ge 4p": 1, "the rest": 5}, "shares_within_0.3_eV_of_the_conduction_band_bottom_percent": {"Zr 4d": 79, "S 3p": 12, "the rest": 9}, "shares_of_the_highest_filled_state_percent": {"S 3p": 68, "Ge 4s": 28, "the rest": 3}, "shares_of_the_lowest_empty_state_percent": {"Zr 4d": 82, "S 3p": 8, "the rest": 10}}, "structure": {"cell": {"a": 6.373, "b": 3.736, "c": 6.581, "beta": 109.19}, "sites": [["Li", "1a", 0, 0, 0], ["Li", "1f", 0, 0.5, 0.5], ["Zr", "1e", 0.5, 0.5, 0], ["Ge", "1g", 0.5, 0, 0.5], ["S", "2m", 0.2606, 0, 0.7589], ["S", "2n", 0.2591, 0.5, 0.2415]], "relaxed_in": "r²SCAN", "starting_structure": "a calculated one from the Alexandria database"}, "ground_state": {"method": "r²SCAN", "program": "our DFT code", "energy_above_hull_meV_per_atom": 60, "magnetic_order": "none"}, "notes_on_the_results": {"notes": ["Part of Zr 4d lies far down, among the s bands, which pull its lower mark down to −11.1 eV, and can pull its centre too, which comes out at −4.35 eV, so neither is given as a value.", "Part of Ge 4p lies far down, among the s bands, which pull its lower mark down to −13.4 eV, and can pull its centre too, which comes out at −5.85 eV, so neither is given as a value.", "The remaining notes are on the crystal's structure and ground state.", "In r²SCAN, a gap as narrow as this crystal's is often half the real one, or less."]}, "run_times": {"this_property": ["Our DFT code, r²SCAN single point with density of states (8 atoms, 200 k-points, 1,215-point k-mesh for the density of states): 21 s on 16 vCPUs (Intel Xeon)."]}}